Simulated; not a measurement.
{"series": "Sharp joins of Co and Ru", "what_changes": "their faces or their orientation, and with those the strains of the match", "about": "These values are gathered from the members' own records, and the series may have further members that aren't given here. A pair of members is compared in the methods that have both. The methods disagree on it if two put it in opposite orders, each by more than any stated margin, and it's otherwise too close to tell if one is within that margin. Signs are counted likewise. A percentage is null where the mean size is within the margin. Agreement between methods doesn't show that they're right.", "quantities": [{"quantity": "the specific resistance at 300 K, in fΩ m²", "methods_and_checks": ["Landauer transmission at zero bias between perfect leads, by plane-wave DFT, with every method on one structure. The value is 1/G − (1/G₁ + 1/G₂)/2, where G₁ and G₂ are the ballistic conductances of the two leads alone. In a magnet each spin's resistance is found alone, and the two are combined in parallel. This method missed its lab check. On sharp joins of 27 pairs of elemental metals, the main method differed from the resistances measured in cold, mostly sputtered multilayers by a factor of 1.8 on average, with 16 too high, and several off by over threefold. A magnet counted by a quarter of the sum of its two spins' resistances. Without the 4 pairs that mix most in those samples the mean factor was 1.6. Where two pairs' measurements differ by over 75%, it ordered them rightly 83% of the time. Through a layer of h-BN it was many orders of magnitude under the one measurement, whose transferred sheet may not have been in clean contact. We found no usable measurement for a conducting liner, a residue or a compound's join."], "members": [{"member": "Ru(0001) | Co(0001)"}, {"member": "Ru(0001) | Co(0001), in a second orientation"}]}, {"quantity": "the work of adhesion (the least, where several interfaces were parted), in J/m²", "methods_and_checks": ["Plane-wave DFT, at 0 K, with the other methods as single points. Works of adhesion missed our lab check, on 12 similar pairs, nearly all with Cu. Clean cells at 0 K differed from the measurements, most of which were made hot, by 99% of their size on average (10 too high)."], "members": [{"member": "Ru(0001) | Co(0001)"}, {"member": "Ru(0001) | Co(0001), in a second orientation"}]}]}